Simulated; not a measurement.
{"formula": "BiCdS2Cl", "space_group": "Pnma", "property": "band gap", "method": {"name": "HSE06, without phonons or spin–orbit coupling, but for the values that name the coupling", "program": "dft", "known_error": "In our tests on 56 compounds of Tl, Pb or Bi, HSE06 without spin–orbit coupling missed the measured gap by 0.5 eV on average, and was usually too wide."}, "notes": ["The change that spin–orbit coupling makes to the gap is from HSE06 made self-consistent with it.", "In our tests on 16 gaps under 4 eV, HSE06 with the coupling was 0.2 eV narrower than measured on average, and it can be 1 eV narrower in an ionic crystal."], "values": {"band_gap_eV": 2.78, "gap_type": "direct", "valence_top_at": "Γ", "conduction_bottom_at": "Γ", "least_direct_gap_eV": 2.78, "band_gap_with_spin_orbit_eV": 2.25, "least_direct_gap_with_spin_orbit_eV": 2.25}, "structure": {"cell": {"a": 9.566, "b": 3.991, "c": 12.67}, "sites": [["Bi", "4c", 0.1952, 0.25, 0.0278], ["Cd", "4c", 0.4984, 0.25, 0.7624], ["S", "4c", 0.2538, 0.25, 0.6685], ["S", "4c", 0.447, 0.25, 0.3886], ["Cl", "4c", 0.0701, 0.25, 0.3923]], "relaxed_in": "r²SCAN", "starting_structure": "a measured one from the Crystallography Open Database"}, "ground_state": {"method": "r²SCAN", "program": "dft", "energy_above_hull_meV_per_atom": 0, "band_gap_eV": 2.34, "band_gap_with_spin_orbit_eV": 1.8, "magnetic_order": "none"}, "run_times": {"this_property": ["HSE06 single point with band energies (20 atoms, 24 k-points, bands at 6 k-points): 37 s on 32 vCPUs (AMD EPYC).", "HSE06 single point with band energies (20 atoms, 12 k-points, bands at 1 k-point): 28 s on 16 vCPUs (AMD EPYC).", "HSE06+SOC single point with band energies (20 atoms, 12 k-points, bands at 1 k-point): 2.6 min on 32 vCPUs (AMD EPYC).", "Together these used 1.9 vCPU-hours."]}}